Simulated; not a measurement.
{"material": "amorphous SiO₂/largely crystalline HfO₂ with an oxide layer of 50% Li and 50% U", "family": "dipole layers between amorphous silica and largely crystalline hafnia", "design": {"dopant": "Li", "codopant": "U", "share": 50}, "added_cations_1e14_per_cm2": {"Li": 3.63, "U": 3.63}, "method": "Learned potentials made this structure. NEP89 quenched the two films, and PET-MAD relaxed them, and then, with every mass set to 25 u, melted the middle of the stack at 5000 K, held it at 3200 K for 4.5 ps, cooled it to 1400 K in 9 ps and then to 100 K, and relaxed it. r²SCAN at 500 eV (PAW, Γ point, dipole correction) then relaxed it for up to 12 steps, towards 0.12 eV/Å. Atoms tagged 0 stayed where the potentials put them, and those tagged 2 moved as one body. The undoped stacks' and crystalline oxides' values were calculated beforehand in the DFT code, with the same PAW files. A threshold shift is the vacuum step of a blank, which is the same stack with a layer of HfO₂, less this stack's.", "check_against_measurements": "This method missed its check: for six elements, differences between mean shifts were 0.32 V off, where 0.25 was allowed and predicting no change gives 0.44. That supports a large change's direction, and not its size. The other quantities are unchecked. No measured shift was compared for Li. No measured shift was compared for U.", "limits": "There is no silicon channel, gate metal or fixed charge, and the layer was put at the interface by hand. The potentials have no explicit long-range electrostatics. PET-MAD's energies favour large dipoles more than r²SCAN's do, so it probably exaggerates differences between layers. The slab's free faces can set its gap. The melt's height is fixed by an assumed volume for each oxide, which the added thickness mostly repeats.", "note": "This is one small glass. Its step scatters from glass to glass by 0.6 to 1.2 V, depending on the layer, so only the mean of many is a prediction. A state's shares are as the DFT code divides it among the atoms, and another division would give other shares.", "zero_of_the_shifts": "The blank only adds HfO₂ to HfO₂, which should shift nothing, yet its vacuum step lies 0.26 ± 0.05 V from that of the stack with no layer, for an unknown cause. So the zero of these shifts is unsure by about that much, and those from the blank were mostly more negative than the measured ones.", "threshold_shift_of_all_cells_V": {"mean": -0.603, "standard_error": 0.077, "cells": 122, "mean_from_the_stack_with_no_layer": -0.338}, "r2SCAN": {"vacuum_step_hafnia_less_silica_eV": -2.198, "slab_gap_eV": 0.767, "highest_filled_state_shares": {"O": 0.93, "Si": 0.04, "Hf": 0.0, "U": 0.0, "Li": 0.03}, "lowest_empty_state_shares": {"O": 0.11, "Si": 0.0, "Hf": 0.01, "U": 0.88, "Li": 0.0}, "threshold_shift_V": 0.302, "largest_force_left_eV_per_angstrom": 0.11, "dopants": {"Li": {"effective_coordination_number": 2.74, "oxygen_bond_angstrom": 1.906, "share_of_its_oxygens_on_Si": 0.6, "share_of_its_oxygens_on_Hf": 0.5}, "U": {"effective_coordination_number": 5.13, "oxygen_bond_angstrom": 2.054, "share_of_its_oxygens_on_Si": 0.19, "share_of_its_oxygens_on_Hf": 0.67}}, "Si_O_Si_bridges": 41, "oxygens_on_one_Si": 14, "O_O_bonds": 0}, "structure_from_the_learned_potentials": {"cell_angstrom": [10.5, 10.5, 29.0], "elements": "O O O O Si Si O Si Si Si Si O O Si O O O O Si O O O Si O O O Si Si O Si Si Si Si O O O O Si O O O Si O Si O O O O Si O O O O O O Si Si O Si O O O O O Si O O O O Si O O Hf O O O O O O O O O O O O O O Hf O Hf O Hf O O Hf O O O O O Hf Hf O Hf O O O O O Hf O Hf Hf Hf O Hf O Hf O Hf O O O O O O Hf Hf Hf O Hf O O O Hf Hf Hf O O O O Hf Hf O O O O O U Li Li O O Li U O U O Li O O O O U O O", "tags": "1110011010111111010010010010010001010111011110111000001101001110101001011121111211222112221122121211212122222221122212121212111222121121211211121111111111111111111111", "positions_angstrom": [[4.978, 2.343, 16.34], [5.758, 7.473, 14.488], [0.968, 6.556, 13.397], [1.158, 9.436, 7.251], [10.282, 9.322, 8.058], [7.804, 5.12, 11.404], [5.406, 2.391, 13.182], [3.871, 9.848, 6.566], [3.817, 2.524, 13.387], [7.702, 5.45, 6.517], [3.739, 0.251, 9.408], [2.072, 8.829, 11.376], [1.228, 5.305, 11.15], [5.594, 7.135, 16.087], [4.242, 7.143, 10.836], [0.561, 4.042, 13.497], [6.388, 6.367, 6.318], [10.101, 1.554, 15.728], [8.786, 3.986, 8.91], [4.925, 8.612, 6.396], [10.24, 4.651, 9.033], [4.45, 1.598, 8.887], [5.206, 7.167, 7.079], [9.262, 5.575, 11.968], [5.641, 7.363, 8.644], [8.546, 9.056, 5.478], [3.706, 8.615, 11.365], [4.771, 2.083, 7.374], [7.656, 3.997, 5.783], [1.154, 4.483, 9.775], [1.164, 9.407, 5.64], [3.706, 4.853, 7.974], [9.131, 0.048, 5.881], [4.779, 5.01, 9.232], [3.899, 6.18, 7.038], [8.077, 3.862, 10.358], [9.299, 10.493, 7.51], [8.798, 0.559, 15.629], [4.431, 9.809, 10.508], [6.801, 6.184, 10.647], [9.624, 7.906, 7.597], [0.572, 9.576, 11.221], [2.892, 2.333, 12.06], [5.799, 8.882, 13.632], [7.186, 8.919, 12.803], [0.422, 7.996, 5.232], [2.339, 0.745, 9.942], [6.962, 6.318, 16.418], [5.376, 6.395, 9.899], [3.931, 3.467, 7.142], [6.352, 2.299, 7.242], [4.395, 0.877, 6.331], [0.125, 0.099, 5.174], [2.744, 9.601, 5.381], [5.656, 0.451, 17.744], [1.757, 1.717, 11.079], [9.46, 7.758, 5.961], [4.395, 8.8, 12.818], [7.792, 2.586, 6.588], [8.871, 6.288, 5.741], [8.847, 10.407, 14.149], [6.025, 4.223, 15.122], [1.158, 2.922, 10.204], [8.246, 1.367, 5.598], [8.765, 8.962, 13.381], [8.867, 2.793, 7.799], [3.348, 1.253, 14.333], [2.251, 5.004, 8.673], [7.91, 5.144, 8.123], [0.318, 5.403, 12.531], [3.472, 9.816, 8.153], [0.068, 9.417, 9.655], [1.836, 2.386, 18.379], [8.94, 4.218, 15.262], [1.497, 9.421, 23.823], [2.988, 4.298, 18.176], [5.582, 4.268, 17.829], [8.115, 3.858, 18.219], [5.556, 8.404, 17.098], [6.74, 5.923, 23.826], [3.13, 9.476, 20.082], [9.634, 6.296, 17.842], [1.812, 7.67, 22.006], [9.555, 9.426, 23.773], [9.551, 5.93, 23.781], [0.582, 5.737, 19.735], [0.911, 7.986, 16.797], [5.592, 0.673, 23.395], [4.342, 4.18, 21.813], [8.184, 5.926, 22.304], [5.673, 9.371, 19.738], [4.397, 7.669, 19.713], [4.342, 0.673, 21.808], [7.067, 4.175, 22.01], [7.22, 5.677, 18.265], [7.066, 0.674, 22.01], [3.298, 5.922, 20.255], [4.298, 5.933, 23.771], [8.414, 5.746, 20.178], [9.881, 8.989, 12.151], [5.596, 4.174, 23.398], [6.686, 2.393, 17.759], [7.066, 7.675, 22.012], [4.436, 4.269, 19.648], [1.815, 0.673, 22.006], [9.594, 0.674, 21.82], [9.554, 2.424, 23.775], [6.741, 9.425, 23.826], [1.812, 4.177, 22.0], [2.93, 9.422, 22.29], [4.299, 9.426, 23.763], [9.555, 0.844, 19.718], [4.547, 0.61, 19.655], [0.349, 0.672, 23.401], [9.593, 4.177, 21.821], [5.591, 7.674, 23.399], [5.62, 2.375, 19.54], [0.35, 4.173, 23.402], [0.611, 8.523, 19.383], [0.347, 7.672, 23.404], [3.143, 2.456, 20.075], [1.496, 5.919, 23.824], [7.707, 7.668, 18.624], [1.496, 2.426, 23.817], [5.68, 6.07, 19.543], [2.962, 7.548, 18.255], [3.947, 4.15, 16.231], [2.932, 5.924, 22.293], [8.182, 9.425, 22.302], [4.299, 2.425, 23.762], [9.638, 4.043, 19.645], [6.74, 2.424, 23.822], [8.416, 2.385, 13.063], [7.983, 0.955, 18.501], [8.184, 2.424, 22.301], [9.407, 7.516, 19.68], [2.931, 2.426, 22.288], [0.322, 3.866, 17.789], [8.486, 2.482, 20.314], [9.594, 7.671, 21.82], [0.601, 0.53, 18.305], [0.244, 3.419, 15.4], [7.161, 9.522, 18.132], [4.341, 7.673, 21.81], [2.967, 9.526, 16.13], [9.046, 7.756, 14.361], [5.659, 10.102, 14.696], [3.177, 0.74, 18.075], [7.249, 3.194, 14.134], [2.214, 5.404, 14.103], [0.363, 7.634, 14.714], [2.211, 2.74, 16.359], [8.514, 9.824, 16.656], [5.553, 5.65, 13.678], [1.82, 9.283, 17.999], [0.423, 2.467, 19.873], [1.169, 5.891, 17.825], [1.54, 5.314, 15.984], [8.527, 6.264, 15.286], [0.704, 0.653, 11.724], [4.305, 6.134, 16.13], [8.636, 9.469, 20.076], [7.536, 1.657, 15.869], [4.261, 0.482, 15.984], [6.903, 4.797, 12.696], [3.518, 3.945, 14.186]]}, "structure_after_r2SCAN": {"cell_angstrom": [10.5, 10.5, 29.0], "elements": "O O O O Si Si O Si Si Si Si O O Si O O O O Si O O O Si O O O Si Si O Si Si Si Si O O O O Si O O O Si O Si O O O O Si O O O O O O Si Si O Si O O O O O Si O O O O Si O O Hf O O O O O O O O O O O O O O Hf O Hf O Hf O O Hf O O O O O Hf Hf O Hf O O O O O Hf O Hf Hf Hf O Hf O Hf O Hf O O O O O O Hf Hf Hf O Hf O O O Hf Hf Hf O O O O Hf Hf O O O O O U Li Li O O Li U O U O Li O O O O U O O", "tags": "1110011010111111010010010010010001010111011110111000001101001110101001011121111211222112221122121211212122222221122212121212111222121121211211121111111111111111111111", "positions_angstrom": [[5.042, 1.983, 16.005], [5.516, 7.247, 14.498], [0.911, 6.325, 13.462], [1.158, 9.436, 7.251], [10.282, 9.322, 8.058], [7.793, 5.075, 11.377], [5.201, 2.254, 12.91], [3.871, 9.848, 6.566], [3.616, 2.3, 13.191], [7.702, 5.45, 6.517], [3.662, 0.281, 9.39], [1.95, 8.759, 11.39], [1.241, 5.201, 11.151], [5.35, 6.756, 16.062], [4.175, 7.167, 10.78], [0.29, 3.826, 13.326], [6.388, 6.367, 6.318], [10.044, 1.289, 15.632], [8.786, 3.986, 8.91], [4.925, 8.612, 6.396], [10.2, 4.744, 9.02], [4.45, 1.598, 8.887], [5.206, 7.167, 7.079], [9.246, 5.604, 11.869], [5.641, 7.363, 8.644], [8.546, 9.056, 5.478], [3.586, 8.599, 11.354], [4.771, 2.083, 7.374], [7.656, 3.997, 5.783], [1.113, 4.467, 9.722], [1.164, 9.407, 5.64], [3.706, 4.853, 7.974], [9.131, 0.048, 5.881], [4.764, 5.006, 9.24], [3.899, 6.18, 7.038], [8.061, 3.822, 10.346], [9.299, 10.493, 7.51], [8.729, 0.294, 15.556], [4.258, 9.878, 10.587], [6.706, 6.128, 10.727], [9.624, 7.906, 7.597], [0.448, 9.48, 11.209], [2.691, 2.279, 11.881], [5.609, 8.686, 13.682], [6.992, 8.732, 12.843], [0.422, 7.996, 5.232], [2.193, 0.745, 9.767], [6.757, 5.966, 16.29], [5.335, 6.401, 9.89], [3.931, 3.467, 7.142], [6.352, 2.299, 7.242], [4.395, 0.877, 6.331], [0.125, 0.099, 5.174], [2.744, 9.601, 5.381], [5.492, 0.077, 17.601], [1.551, 1.654, 10.915], [9.46, 7.758, 5.961], [4.237, 8.689, 12.835], [7.792, 2.586, 6.588], [8.871, 6.288, 5.741], [8.75, 10.177, 14.075], [5.743, 4.058, 14.893], [0.944, 2.883, 10.083], [8.246, 1.367, 5.598], [8.613, 8.745, 13.311], [8.867, 2.793, 7.799], [3.243, 0.924, 14.03], [2.251, 5.004, 8.673], [7.91, 5.144, 8.123], [0.258, 5.274, 12.474], [3.472, 9.816, 8.153], [0.001, 9.353, 9.652], [1.755, 1.912, 18.337], [8.692, 3.975, 15.159], [1.421, 8.977, 23.696], [2.879, 3.86, 18.052], [5.48, 3.839, 17.661], [8.018, 3.435, 18.098], [5.29, 7.863, 17.262], [6.664, 5.479, 23.698], [3.078, 8.989, 19.949], [9.554, 5.776, 17.758], [1.736, 7.227, 21.879], [9.479, 8.982, 23.646], [9.475, 5.486, 23.653], [0.549, 5.273, 19.616], [0.765, 7.506, 16.734], [5.516, 0.229, 23.267], [4.266, 3.736, 21.686], [8.108, 5.482, 22.176], [5.64, 8.979, 19.664], [4.356, 7.254, 19.539], [4.266, 0.229, 21.68], [6.991, 3.731, 21.883], [7.152, 5.276, 18.097], [6.99, 0.23, 21.882], [3.252, 5.506, 20.114], [4.222, 5.489, 23.644], [8.339, 5.324, 20.042], [9.744, 8.843, 12.102], [5.52, 3.731, 23.27], [6.59, 1.964, 17.636], [6.99, 7.231, 21.885], [4.359, 3.861, 19.522], [1.739, 0.229, 21.878], [9.518, 0.23, 21.692], [9.478, 1.98, 23.647], [6.665, 8.981, 23.698], [1.736, 3.733, 21.873], [2.854, 8.978, 22.162], [4.223, 8.982, 23.635], [9.437, 0.396, 19.603], [4.502, 0.179, 19.554], [0.273, 0.229, 23.273], [9.517, 3.733, 21.693], [5.515, 7.23, 23.271], [5.502, 1.98, 19.434], [0.274, 3.73, 23.274], [0.501, 8.126, 19.31], [0.271, 7.228, 23.277], [3.034, 2.032, 19.96], [1.42, 5.475, 23.697], [7.67, 7.27, 18.425], [1.42, 1.982, 23.69], [5.63, 5.625, 19.4], [2.801, 7.094, 18.154], [3.899, 3.759, 16.098], [2.856, 5.48, 22.165], [8.106, 8.981, 22.174], [4.223, 1.981, 23.634], [9.531, 3.598, 19.519], [6.664, 1.98, 23.694], [8.22, 2.093, 13.036], [7.812, 0.514, 18.453], [8.108, 1.98, 22.173], [9.304, 7.103, 19.569], [2.855, 1.982, 22.16], [0.257, 3.376, 17.662], [8.391, 2.052, 20.182], [9.518, 7.227, 21.692], [0.48, 0.08, 18.175], [-0.067, 3.212, 15.186], [7.022, 9.125, 17.988], [4.265, 7.229, 21.682], [2.653, 9.295, 15.984], [8.877, 7.506, 14.255], [5.455, 9.829, 14.833], [3.039, 0.229, 18.079], [6.977, 2.901, 14.01], [2.238, 5.31, 14.16], [0.173, 7.41, 14.697], [2.503, 2.033, 16.348], [8.412, 9.526, 16.552], [5.563, 5.518, 13.516], [1.707, 8.839, 17.902], [0.317, 2.008, 19.772], [1.097, 5.411, 17.72], [1.407, 4.76, 15.87], [8.227, 5.966, 14.979], [0.567, 0.578, 11.639], [4.049, 5.776, 16.045], [8.534, 9.026, 19.968], [7.501, 1.393, 15.809], [3.9, 0.334, 15.868], [6.999, 4.65, 12.718], [3.256, 3.594, 14.141]]}, "run_times": ["melt and quench of 2 cells with the learned potential PET-MAD, 64 runs (166 atoms): 2,204 to 5,526 s each on 4 vCPUs (AMD EPYC, Intel Xeon).", "r²SCAN relaxation, 127 runs (166 atoms): 460 to 5,782 s each on 16 vCPUs (AMD EPYC, Intel Xeon).", "HSE06 single point, 4 runs (166 atoms): 668 to 1,312 s each on 16 vCPUs (AMD EPYC, Intel Xeon)."]}